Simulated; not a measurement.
{"formula": "Mg3Pd2In2", "space_group": "R-3m", "property": "orbital make-up of the electronic states", "method": {"name": "r²SCAN, with Löwdin's projections of the states", "program": "our DFT code", "known_error": "In our tests on 61 crystals, our DFT code and VASP agreed within 0.05 eV on a centre and 1 point on a share nine times in ten, but another choice of orbitals often changes a share by 10 to 60% of itself, and typically moves a centre by 0.1 eV, or by 0.3 for an early metal's d and 0.7 for a metal's p."}, "notes": ["Our DFT code projects the states on free atoms' orbitals, made orthogonal by Löwdin's method, and our own script averages over energy, so counts and shares are approximate.", "A shell's centre is the mean energy of the middle 80% of its filled states, over all its element's atoms, and its marks are the means around their 10% and 90% points. Its count includes its share of the bonds, so a formally empty shell has one too.", "Energies are from the Fermi level, and states are counted down to −12 eV, or −17 for In 5s and In 5p. A shell may have gaps between its marks, so its centre is a mean and needn't be a level. Weight in a distant band can pull a mark far out, and the centre too.", "Densities of states are of both spins, and are converged to about 5%, except beside narrow peaks and in dips. Those at the Fermi level are averaged over about 0.1 eV, so beside a steep edge they take in its tail.", "The rest of the states lies in shells that aren't named, such as most elements' outer s, or in no orbital, as between the atoms. Most metals' empty p shells aren't projected on, so their neighbours' counts and shares take in part of that weight.", "These states are calculated without spin–orbit coupling, which would split In 5p."], "structure": {"cell": {"a": 4.657, "c": 21.451}, "sites": [["Mg", "3a", 0, 0, 0], ["Mg", "6c", 0, 0, 0.1361], ["Pd", "6c", 0, 0, 0.2622], ["In", "6c", 0, 0, 0.4009]], "relaxed_in": "r²SCAN", "starting_structure": "a calculated one from the Alexandria database"}, "values": {"filled_shells": {"Pd 4d": {"electrons_per_atom": 9.5, "centre_eV": -3.41, "lower_mark_eV": -4.4, "upper_mark_eV": -2.4}, "In 5s": {"electrons_per_atom": 1.4, "centre_eV": -5.91, "lower_mark_eV": -8.0, "upper_mark_eV": -1.6}, "In 5p": {"electrons_per_atom": 2.9, "centre_eV": -2.76, "lower_mark_eV": -5.7, "upper_mark_eV": -0.5}}, "states_at_the_fermi_level_per_eV_per_atom": 0.26, "mean_states_per_eV_per_atom_in_ranges_from_the_fermi_level": {"−1.5 to 0 eV": 0.36, "−0.3 to 0 eV": 0.29, "0 to 0.3 eV": 0.23, "0 to 1.5 eV": 0.25}, "shares_at_the_fermi_level_percent": {"In 5p": 56, "Pd 4d": 13, "In 5s": 8, "the rest": 24}, "states_at_the_fermi_level_per_eV_per_atom_of_its_element": {"Pd 4d": 0.12, "In 5s": 0.071, "In 5p": 0.51}}, "ground_state": {"method": "r²SCAN", "program": "our DFT code", "energy_above_hull_meV_per_atom": 0, "magnetic_order": "none"}, "notes_on_the_results": {"notes": ["Within 1.5 eV of the Fermi level the density of states, per eV and atom and averaged over about 0.1 eV, is highest (0.41) at −1.10 eV. Within 1.5 eV of the Fermi level it is lowest (0.20) at +0.30 eV.", "The remaining notes are on the crystal's structure and ground state.", "The crystal's relaxation began in space group C2/m with 7 atoms in the primitive cell, and ended within 0.03 Å of the higher symmetry of space group R-3m."]}, "run_times": {"this_property": ["Our DFT code, r²SCAN single point with density of states (7 atoms, 10×10×10 k-mesh, 17×17×17 k-mesh for the density of states): 42 s on 16 vCPUs (AMD EPYC)."]}}